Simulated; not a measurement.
{"formula": "Na2(H2SeO3)(SeO4)·H2O", "space_group": "Cmc2_1", "property": "refractive index and optical absorption", "method": {"name": "r²SCAN by independent particles, moved to HSE06's gap, without excitons, local fields, phonons or spin–orbit coupling", "program": "dft", "known_error": "In our tests on 54 crystals with direct gaps over 1.2 eV, it missed the refractive index measured below the gap by 3% on average, while Abbe numbers were about a quarter too high, and absorption near the edge was often only half the measured."}, "notes": ["The onsets share the error of HSE06's gap. In our tests on 19 crystals other than halides to which it gave over 6 eV, HSE06 missed the measured gap, mostly an edge of absorption, by 0.65 eV on average, and was usually too narrow.", "Coordinates of k are in the reciprocal axes of the conventional cell.", "The remaining notes are on the crystal's structure and ground state.", "The gap in r²SCAN is typically 20 to 30% too narrow, by our tests."], "structure": {"cell": {"a": 6.868, "b": 11.12, "c": 9.557}, "sites": [["Na", "8b", 0.2377, 0.1708, 0], ["H", "4a", 0, 0.1733, 0.244], ["H", "4a", 0, 0.3087, 0.2228], ["H", "8b", 0.2309, 0.4173, 0.9797], ["Se", "4a", 0, 0.093, 0.6761], ["Se", "4a", 0, 0.44, 0.805], ["O", "4a", 0, 0.0987, 0.8466], ["O", "4a", 0, 0.2282, 0.6066], ["O", "4a", 0, 0.2333, 0.1709], ["O", "4a", 0, 0.4244, 0.3762], ["O", "8b", 0.1966, 0.0198, 0.6213], ["O", "8b", 0.1942, 0.3691, 0.894]], "relaxed_in": "r²SCAN", "starting_structure": "a calculated one from the Materials Project"}, "values": {"refractive_index_at_long_wavelengths": 1.64, "electronic_permittivity": 2.68, "refractive_index_at_589_nm": 1.66, "refractive_index_at_589_nm_by_polarisation": {"along a": 1.66, "along b": 1.68, "along c": 1.63}, "birefringence_at_long_wavelengths": 0.04, "birefringence_at_589_nm": 0.043, "abbe_number": 50, "onset_of_direct_absorption_at_1_per_μm_eV": 6.57, "onset_above_band_gap_eV": 0.25, "onset_of_direct_absorption_at_10_per_μm_eV": 6.69, "direct_absorption_at_589_nm_per_μm": 0, "efficiency_of_an_ideal_solar_cell_0.5_μm_thick_by_direct_absorption_percent": 0.0}, "ground_state": {"method": "r²SCAN", "program": "dft", "energy_above_hull_meV_per_atom": 0, "magnetic_order": "none"}, "notes_on_the_results": {"notes": ["Every transition is moved up by 1.18 eV, which makes the least direct gap 6.36 eV, as in HSE06. The band gap in HSE06 is 6.32 eV, and without phonons nothing is absorbed between the two.", "The transition across r²SCAN's least direct gap, at the zone-boundary point k = (0.5, 0.5, 0), is weak: its Kane energy 2|p|²/m is 0.03 eV, as a mean over polarisations (0.00 along a, 0.00 along b and 0.09 along c). The first transition at that point whose mean Kane energy is 1 eV or more lies 1.14 eV higher.", "The polarisations' onsets lie close together: their spread, from where one reaches 1 per μm to where all do, is 0.07 eV.", "Up to 13 eV, the mean ε₂, smoothed, has peaks of 1.3 at 6.9 eV, 3.7 at 7.8 eV, 2.8 at 10.3 eV and 2.8 at 11.7 eV."]}, "run_times": {"this_property": ["HSE06 single point with band energies (32 atoms, 18 k-points, bands at 3 k-points): 83 s on 16 vCPUs (AMD EPYC).", "r²SCAN single point with independent-particle optics, 2 runs (32 atoms, 48 k-points): 31 s (1 k-point for the optics, 56 empty bands) and 6.1 min (84 empty bands) on 4 vCPUs (AMD EPYC).", "Together these used 48 vCPU-minutes."]}}